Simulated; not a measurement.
{"series": "Ions by the loss of Cl from MPhCl, in the gas", "what_changes": "the central atom, M", "about": "These values are gathered from the members' own records, and the series may have further members that aren't given here. A pair of members is compared in the methods that have both. The methods disagree on it if two put it in opposite orders, each by more than any stated margin, and it's otherwise too close to tell if one is within that margin. Signs are counted likewise. A percentage is null where the mean size is within the margin. Agreement between methods doesn't show that they're right.", "quantities": [{"quantity": "the threshold at 0 K of dissociative attachment, with the electron on what is lost, in eV", "methods_and_checks": ["A threshold is the least energy that an electron has to bring for the parts at rest, with no barrier or resonance calculated, and a negative one means that the step gives out energy. Single points in PySCF, in a triple-zeta basis with diffuse functions (quadruple zeta for CCSD(T)), on ωB97X-D3(BJ) structures, with a shared spin–orbit shift and, unless the value is vertical, zero-point energy. A member may never have been made. Each ion has the lowest form that any start reached. Other isomers weren't searched for, and may lie lower. Thresholds of attachment aren't checked against measurements."], "members": [{"member": "e⁻ + MgPhCl → MgPh + Cl⁻", "ωB97M-V": 1.31, "PBE0-D3(BJ)": 1.17, "r²SCAN-D4": 1.21, "B2GP-PLYP-D3(BJ)": 1.25, "CCSD(T)": 1.35}, {"member": "e⁻ + AlPhCl → AlPh + Cl⁻", "ωB97M-V": -0.1, "PBE0-D3(BJ)": 0.2, "r²SCAN-D4": 0.37, "B2GP-PLYP-D3(BJ)": 0.09, "CCSD(T)": 0.03}, {"member": "e⁻ + SePhCl → SePh + Cl⁻", "ωB97M-V": -1.1, "PBE0-D3(BJ)": -1.02, "r²SCAN-D4": -1.1, "B2GP-PLYP-D3(BJ)": -1.03, "CCSD(T)": -1.05}, {"member": "e⁻ + TePhCl → TePh + Cl⁻", "ωB97M-V": -1.03, "PBE0-D3(BJ)": -0.94, "r²SCAN-D4": -1.01, "B2GP-PLYP-D3(BJ)": -0.96, "CCSD(T)": -0.96}], "agreement": {"margin": 0.05, "all methods": {"on_each_member's_sign": {"agree": 3, "disagree": 1}, "on_each_pair's_order": {"agree": 6, "disagree": 0}}, "PBE0-D3(BJ) against ωB97M-V": {"on_each_member's_sign": {"agree": 3, "disagree": 1}, "on_each_pair's_order": {"agree": 6, "disagree": 0}, "mean_difference": 0.0825, "mean_absolute_difference_as_percent_of_the_mean_size": 17.2, "mean_absolute_difference_in_changes_between_members_as_percent_of_their_mean_size": 16.3}, "r²SCAN-D4 against ωB97M-V": {"on_each_member's_sign": {"agree": 3, "disagree": 1}, "on_each_pair's_order": {"agree": 6, "disagree": 0}, "mean_difference": 0.0975, "mean_absolute_difference_as_percent_of_the_mean_size": 16.7, "mean_absolute_difference_in_changes_between_members_as_percent_of_their_mean_size": 21.2}, "B2GP-PLYP-D3(BJ) against ωB97M-V": {"on_each_member's_sign": {"agree": 3, "disagree": 1}, "on_each_pair's_order": {"agree": 6, "disagree": 0}, "mean_difference": 0.0675, "mean_absolute_difference_as_percent_of_the_mean_size": 11.0, "mean_absolute_difference_in_changes_between_members_as_percent_of_their_mean_size": 9.2}, "CCSD(T) against ωB97M-V": {"on_each_member's_sign": {"agree": 3, "disagree": 0, "too_close_to_tell": 1}, "on_each_pair's_order": {"agree": 6, "disagree": 0}, "mean_difference": 0.0725, "mean_absolute_difference_as_percent_of_the_mean_size": 8.2, "mean_absolute_difference_in_changes_between_members_as_percent_of_their_mean_size": 3.6}}}, {"quantity": "the threshold at 0 K of dissociative ionisation, in eV", "methods_and_checks": ["A threshold is the least energy that an electron has to bring for the parts at rest, with no barrier or resonance calculated, and a negative one means that the step gives out energy. Single points in PySCF, in a triple-zeta basis with diffuse functions (quadruple zeta for CCSD(T)), on ωB97X-D3(BJ) structures, with a shared spin–orbit shift and, unless the value is vertical, zero-point energy. A member may never have been made. Each ion has the lowest form that any start reached. Other isomers weren't searched for, and may lie lower. The check that follows covers only the members that are marked as within it. On 16 measured thresholds of dissociative ionisation (of halomethanes, three hydrides and three carbonyls), ωB97M-V is off by a mean of 0.25 eV (2.1%), which passes the limit of 3% that was set beforehand, as do its trends."], "members": [{"member": "e⁻ + MgPhCl → MgPh⁺ + Cl + 2 e⁻", "ωB97M-V": 11.42, "PBE0-D3(BJ)": 11.35, "r²SCAN-D4": 11.45, "B2GP-PLYP-D3(BJ)": 11.33, "CCSD(T)": 11.45}, {"member": "e⁻ + AlPhCl → AlPh⁺ + Cl + 2 e⁻", "ωB97M-V": 11.06, "PBE0-D3(BJ)": 11.14, "r²SCAN-D4": 11.26, "B2GP-PLYP-D3(BJ)": 11.09, "CCSD(T)": 11.24}, {"member": "e⁻ + SePhCl → SePh⁺ + Cl + 2 e⁻", "ωB97M-V": 10.73, "PBE0-D3(BJ)": 10.65, "r²SCAN-D4": 10.58, "B2GP-PLYP-D3(BJ)": 10.67, "CCSD(T)": 10.78}, {"member": "e⁻ + TePhCl → TePh⁺ + Cl + 2 e⁻", "ωB97M-V": 10.53, "PBE0-D3(BJ)": 10.44, "r²SCAN-D4": 10.37, "B2GP-PLYP-D3(BJ)": 10.43, "CCSD(T)": 10.53}], "agreement": {"margin": 0.05, "all methods": {"on_each_member's_sign": {"agree": 4, "disagree": 0}, "on_each_pair's_order": {"agree": 6, "disagree": 0}}, "PBE0-D3(BJ) against ωB97M-V": {"on_each_member's_sign": {"agree": 4, "disagree": 0}, "on_each_pair's_order": {"agree": 6, "disagree": 0}, "mean_difference": -0.04, "mean_absolute_difference_as_percent_of_the_mean_size": 0.7, "mean_absolute_difference_in_changes_between_members_as_percent_of_their_mean_size": 17.3}, "r²SCAN-D4 against ωB97M-V": {"on_each_member's_sign": {"agree": 4, "disagree": 0}, "on_each_pair's_order": {"agree": 6, "disagree": 0}, "mean_difference": -0.02, "mean_absolute_difference_as_percent_of_the_mean_size": 1.2, "mean_absolute_difference_in_changes_between_members_as_percent_of_their_mean_size": 42.0}, "B2GP-PLYP-D3(BJ) against ωB97M-V": {"on_each_member's_sign": {"agree": 4, "disagree": 0}, "on_each_pair's_order": {"agree": 6, "disagree": 0}, "mean_difference": -0.055, "mean_absolute_difference_as_percent_of_the_mean_size": 0.6, "mean_absolute_difference_in_changes_between_members_as_percent_of_their_mean_size": 14.0}, "CCSD(T) against ωB97M-V": {"on_each_member's_sign": {"agree": 4, "disagree": 0}, "on_each_pair's_order": {"agree": 6, "disagree": 0}, "mean_difference": 0.065, "mean_absolute_difference_as_percent_of_the_mean_size": 0.6, "mean_absolute_difference_in_changes_between_members_as_percent_of_their_mean_size": 18.7}}}, {"quantity": "the threshold at 0 K of dissociative attachment, with the electron on what remains, in eV", "methods_and_checks": ["A threshold is the least energy that an electron has to bring for the parts at rest, with no barrier or resonance calculated, and a negative one means that the step gives out energy. Single points in PySCF, in a triple-zeta basis with diffuse functions (quadruple zeta for CCSD(T)), on ωB97X-D3(BJ) structures, with a shared spin–orbit shift and, unless the value is vertical, zero-point energy. A member may never have been made. Each ion has the lowest form that any start reached. Other isomers weren't searched for, and may lie lower. Thresholds of attachment aren't checked against measurements."], "members": [{"member": "e⁻ + MgPhCl → MgPh⁻ + Cl", "ωB97M-V": 3.72, "PBE0-D3(BJ)": 3.61, "r²SCAN-D4": 3.76, "B2GP-PLYP-D3(BJ)": 3.69, "CCSD(T)": 3.65}, {"member": "e⁻ + AlPhCl → AlPh⁻ + Cl", "ωB97M-V": 3.35, "PBE0-D3(BJ)": 3.3, "r²SCAN-D4": 3.39, "B2GP-PLYP-D3(BJ)": 3.4, "CCSD(T)": 3.27}, {"member": "e⁻ + SePhCl → SePh⁻ + Cl", "ωB97M-V": 0.31, "PBE0-D3(BJ)": 0.34, "r²SCAN-D4": 0.26, "B2GP-PLYP-D3(BJ)": 0.23, "CCSD(T)": 0.21}, {"member": "e⁻ + TePhCl → TePh⁻ + Cl", "ωB97M-V": 0.53, "PBE0-D3(BJ)": 0.56, "r²SCAN-D4": 0.5, "B2GP-PLYP-D3(BJ)": 0.49, "CCSD(T)": 0.45}], "agreement": {"margin": 0.05, "all methods": {"on_each_member's_sign": {"agree": 4, "disagree": 0}, "on_each_pair's_order": {"agree": 6, "disagree": 0}}, "PBE0-D3(BJ) against ωB97M-V": {"on_each_member's_sign": {"agree": 4, "disagree": 0}, "on_each_pair's_order": {"agree": 6, "disagree": 0}, "mean_difference": -0.025, "mean_absolute_difference_as_percent_of_the_mean_size": 2.8, "mean_absolute_difference_in_changes_between_members_as_percent_of_their_mean_size": 3.8}, "r²SCAN-D4 against ωB97M-V": {"on_each_member's_sign": {"agree": 4, "disagree": 0}, "on_each_pair's_order": {"agree": 6, "disagree": 0}, "mean_difference": 0.0, "mean_absolute_difference_as_percent_of_the_mean_size": 2.0, "mean_absolute_difference_in_changes_between_members_as_percent_of_their_mean_size": 2.6}, "B2GP-PLYP-D3(BJ) against ωB97M-V": {"on_each_member's_sign": {"agree": 4, "disagree": 0}, "on_each_pair's_order": {"agree": 6, "disagree": 0}, "mean_difference": -0.025, "mean_absolute_difference_as_percent_of_the_mean_size": 2.5, "mean_absolute_difference_in_changes_between_members_as_percent_of_their_mean_size": 3.1}, "CCSD(T) against ωB97M-V": {"on_each_member's_sign": {"agree": 4, "disagree": 0}, "on_each_pair's_order": {"agree": 6, "disagree": 0}, "mean_difference": -0.0825, "mean_absolute_difference_as_percent_of_the_mean_size": 4.2, "mean_absolute_difference_in_changes_between_members_as_percent_of_their_mean_size": 0.7}}}]}